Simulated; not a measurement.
{"formula": "Ca2NiTeO6", "space_group": "P2_1/c", "property": "Raman spectrum", "method": {"name": "harmonic modes at Γ, from force constants by displacements in r²SCAN+U, and Raman tensors by perturbation theory in PBEsol, with Placzek's formula for a powder's areas at 532 nm and 300 K, off resonance", "program": "The DFT code, with our own scripts for the modes, their symmetries and their areas", "known_error": "In our tests on 11 magnets with a gap, ten of them with a U, half of 62 measured Raman lines were met within 1.2%, and nine in ten within 3.8%."}, "notes": ["Strongest means of largest area. Widths aren't calculated, and a narrow line may stand taller.", "At third order the DFT code takes a magnet only in a GGA without a U, whose gap is usually far too narrow, and the response may then be several times too large. So the lines' areas, the permittivity and any longitudinal frequency are unsettled, and nothing that rests on them counts as a value.", "Only a few kinds of bond are examined in naming a mode's motion, so it may also stretch others.", "The magnetic order has less symmetry than the atoms, and the modes are averaged over its domains, so any splitting that it causes is left out.", "Scattering by magnons is left out.", "The values leave out spin–orbit coupling.", "The remaining notes are on the crystal's structure and ground state.", "In our tests on oxides of divalent Mn or Ni, the gap in r²SCAN with a U was mostly too narrow, by up to 1.8 eV.", "r²SCAN+U can choose the wrong magnetic order, or give one to a crystal that really has none."], "caution": "Some of these results are doubtful; see the notes after them.", "values": {"lines_allowed_by_symmetry": 24, "strongest_line_cm-1": null, "strongest_line_percent_of_area": null, "strongest_line_efficiency_1e-9_per_cm_per_sr": null, "total_efficiency_1e-9_per_cm_per_sr": null, "lines": [{"frequency_cm-1": 162, "symmetry": "Ag", "area_percent_of_strongest": null, "kinetic_energy_and_motion": "O 76%, Ca 24%"}, {"frequency_cm-1": 167, "symmetry": "Bg", "area_percent_of_strongest": null, "kinetic_energy_and_motion": "Ca 51%, O 49%"}, {"frequency_cm-1": 173, "symmetry": "Ag", "area_percent_of_strongest": null, "kinetic_energy_and_motion": "Ca 76%, O 24%"}, {"frequency_cm-1": 190, "symmetry": "Ag", "area_percent_of_strongest": null, "kinetic_energy_and_motion": "Ca 79%, O 21%"}, {"frequency_cm-1": 201, "symmetry": "Bg", "area_percent_of_strongest": null, "kinetic_energy_and_motion": "O 58%, Ca 42%"}, {"frequency_cm-1": 220, "symmetry": "Bg", "area_percent_of_strongest": null, "kinetic_energy_and_motion": "O 84%, Ca 16%"}, {"frequency_cm-1": 221, "symmetry": "Bg", "area_percent_of_strongest": null, "kinetic_energy_and_motion": "Ca 70%, O 30%"}, {"frequency_cm-1": 257, "symmetry": "Ag", "area_percent_of_strongest": null, "kinetic_energy_and_motion": "O 64%, Ca 36%"}, {"frequency_cm-1": 258, "symmetry": "Bg", "area_percent_of_strongest": null, "kinetic_energy_and_motion": "Ca 80%, O 20%"}, {"frequency_cm-1": 264, "symmetry": "Ag", "area_percent_of_strongest": null, "kinetic_energy_and_motion": "Ca 62%, O 38%"}, {"frequency_cm-1": 314, "symmetry": "Ag", "area_percent_of_strongest": null, "kinetic_energy_and_motion": "O 83%, Ca 17%"}, {"frequency_cm-1": 320, "symmetry": "Bg", "area_percent_of_strongest": null, "kinetic_energy_and_motion": "O 68%, Ca 32%"}, {"frequency_cm-1": 388, "symmetry": "Ag", "area_percent_of_strongest": null, "kinetic_energy_and_motion": "O 96%"}, {"frequency_cm-1": 419, "symmetry": "Bg", "area_percent_of_strongest": null, "kinetic_energy_and_motion": "O 96%"}, {"frequency_cm-1": 455, "symmetry": "Bg", "area_percent_of_strongest": null, "kinetic_energy_and_motion": "O 98%"}, {"frequency_cm-1": 459, "symmetry": "Ag", "area_percent_of_strongest": null, "kinetic_energy_and_motion": "O 100%"}, {"frequency_cm-1": 466, "symmetry": "Ag", "area_percent_of_strongest": null, "kinetic_energy_and_motion": "O 100%"}, {"frequency_cm-1": 484, "symmetry": "Bg", "area_percent_of_strongest": null, "kinetic_energy_and_motion": "O 99%"}, {"frequency_cm-1": 573, "symmetry": "Ag", "area_percent_of_strongest": null, "kinetic_energy_and_motion": "O 100%; stretches Te–O"}, {"frequency_cm-1": 579, "symmetry": "Bg", "area_percent_of_strongest": null, "kinetic_energy_and_motion": "O 100%; stretches Te–O"}, {"frequency_cm-1": 579, "symmetry": "Ag", "area_percent_of_strongest": null, "kinetic_energy_and_motion": "O 100%; stretches Te–O"}, {"frequency_cm-1": 702, "symmetry": "Bg", "area_percent_of_strongest": null, "kinetic_energy_and_motion": "O 98%; stretches Te–O"}, {"frequency_cm-1": 706, "symmetry": "Bg", "area_percent_of_strongest": null, "kinetic_energy_and_motion": "O 99%; stretches Te–O"}, {"frequency_cm-1": 716, "symmetry": "Ag", "area_percent_of_strongest": null, "kinetic_energy_and_motion": "O 100%; stretches Te–O"}], "optical_modes_by_where_symmetry_allows_them": {"Raman": "12Ag + 12Bg", "infrared": "17Au + 16Bu"}, "mean_electronic_permittivity_in_PBEsol": null}, "structure": {"cell": {"a": 5.419, "b": 5.567, "c": 9.386, "beta": 124.83}, "sites": [["Ca", "4e", 0.2349, 0.0532, 0.7483], ["Ni", "2a", 0, 0, 0], ["Te", "2d", 0.5, 0, 0.5], ["O", "4e", 0.1667, 0.1936, 0.4546], ["O", "4e", 0.2595, 0.7154, 0.4491], ["O", "4e", 0.353, 0.0306, 0.2595]], "relaxed_in": "r²SCAN+U (U = 2.4 eV on Ni)", "starting_structure": "a calculated one from the Alexandria database"}, "ground_state": {"method": "r²SCAN+U", "program": "dft", "energy_above_hull_meV_per_atom": 0, "magnetic_order": "antiferromagnetic"}, "notes_on_the_results": {"notes": ["By the unsettled areas, the line of largest area, at 716 cm⁻¹ and of symmetry Ag, has an efficiency of 6187 × 10⁻⁹ per cm and steradian, and 86% of the area of all the lines. Together, they have 7160 × 10⁻⁹ per cm and steradian.", "In the vibration at 716 cm⁻¹, with the largest move of an atom taken as 0.1 Å, the first-order changes of length include +0.09 to +0.10 Å for Te–O (1.93 Å long), −0.09 to −0.08 Å for Ni–O (2.07 to 2.10 Å long) and −0.04 to +0.01 Å for Ca–O (2.32 to 2.74 Å long, and changing most at 2.35).", "For the three strongest lines by the unsettled areas, the sites with at least 15% of the kinetic energy are: O3 (36%), O2 (32%) and O1 (31%) in the Ag line at 716 cm⁻¹; O1 (37%), O2 (26%), O3 (20%) and Ca (17%) in the Ag line at 314 cm⁻¹; O2 (52%), O3 (24%) and O1 (23%) in the Ag line at 459 cm⁻¹. An element's sites are numbered in the structure's order.", "With a least direct gap of only 1.03 eV in PBEsol, the Raman strengths are rough, and in our test a gap of 1.2 eV gave ZnO the wrong strongest line. They grow fast as a gap narrows, so any error in the gap shows in them, and a laser of 2.33 eV that is near the real gap, or above it, gives other strengths, by resonance.", "A separate calculation of its harmonic spectrum, by frozen waves, found no imaginary mode at its own wavevectors."]}, "run_times": {"this_property": ["r²SCAN+U finite-difference Γ-point phonons with their ground state (40 atoms, 24 k-points, spin-polarised): 82 min on 16 vCPUs (Intel Xeon).", "PBEsol single point (40 atoms, 24 k-points, spin-polarised): 50 s on 4 vCPUs (Intel Xeon).", "PBEsol single point (40 atoms, 96 k-points, spin-polarised): 1.8 min on 16 vCPUs (Intel Xeon).", "PBEsol DFPT Raman tensors and χ⁽²⁾ with their ground state (40 atoms, 3×3×3 k-mesh, 4×4×4 k-mesh for the field's response in a reduced basis, spin-polarised): 2.2 h on 32 vCPUs (Intel Xeon).", "PBEsol single point with band energies, 3 runs (40 atoms, 96 k-points, spin-polarised): from 89 s (bands at 30 k-points) to 2.9 min (bands at 174 k-points) on 16 vCPUs (Intel Xeon), summing to 6.3 min.", "Together these used 96 vCPU-hours."]}}